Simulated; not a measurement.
{"formula": "Ca6Al7O16", "space_group": "I-43d", "property": "barrier to an atom's migration", "of": {"atom": "Ca", "mechanism": "interstitial", "path": "the easiest"}, "method": {"name": "a search for hops in the learned potential PET-MAD, which gave no path to be calculated in r²SCAN", "program": "UPET 0.3.1 and ASE 3.30", "known_error": "For self-interstitials in our tests, plain r²SCAN was within 0.06 eV of the measured barrier in four pure metals, and 0.8 eV above it in platinum."}, "notes": ["Within one search, any second potential only recalculates the energies, with no atom moved, and its figures aren't given here."], "structure": {"cell": {"a": 11.996}, "sites": [["Ca", "24d", 0.1119, 0, 0.25], ["Al", "12a", 0.375, 0, 0.25], ["Al", "16c", 0.233, 0.233, 0.233], ["O", "16c", 0.0661, 0.0661, 0.0661], ["O", "48e", 0.0353, 0.0558, 0.65]], "relaxed_in": "r²SCAN", "starting_structure": "a calculated one from the Materials Project"}, "values": {"barrier_eV": null}, "ground_state": {"method": "r²SCAN", "program": "dft", "energy_above_hull_meV_per_atom": 0, "magnetic_order": "none"}, "notes_on_the_results": {"notes": ["No barrier is given, since in the learned potential PET-MAD the atoms round the interstitial rearrange too far for it to be followed from site to site. That rests on structures that the potential relaxed and DFT didn't.", "The remaining notes are on the crystal's structure and ground state.", "The ground state's Fermi level lies about 0.9 eV above a gap of about 4.0 eV, with 2 electrons between them for every 58 atoms."]}, "run_times": {"this_property": ["The learned potential PET-MAD, relaxations and nudged elastic bands for an interstitial's hops, unfinished (59 atoms): 79 s on 16 vCPUs (AMD EPYC)."]}}